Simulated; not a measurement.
{"step": "SiH3Cl* → SiH3* + Cl*", "covered_by": "PF3*, 2 in the cell, or 1.7 a nm²", "face": "NiSi₂(111)", "about": "Part of a network of reactions for the thermal atomic layer deposition of NiSi2 on itself. The slab was cut from the crystal at rev-vdW-DF2's lattice (a = 5.437 Å), and is 10.9 Å thick, with its lowest 50% of atoms held and Si outermost. In rev-vdW-DF2 it had the lowest surface energy of 18 endings of 9 low-index faces that aren't polar, each in its smallest cell, at chemical potentials midway between those of the film's equilibria with its two neighbouring solids. In rev-vdW-DF2's tests of this slab with Cl, CO and an adatom, a finer k-mesh than the energies' moved an energy of adsorption by up to 0.02 eV (2.5%), a wider cell (where the site was the same) by 0.009 eV (1.1%), and more held layers by 0.01 eV (1.2%), where the percentages are of those energies' mean size.", "method": "Plane-wave PAW DFT in our DFT code. rev-vdW-DF2 made the structures and vibrations, from starts that learned potentials proposed, and r²SCAN+rVV10, optB88-vdW and RPBE are single points on those structures. optB88-vdW is close kin to rev-vdW-DF2, so their agreement shows little. RPBE has no dispersion, so it binds large fragments too weakly, to the slab and to each other. A star marks what is adsorbed. Energies are electronic, with no zero-point energy unless they say so. PET-MAD ran with D3 dispersion. The slab is Ni36Si72, with its lowest 54 atoms held, in a cell of 1.15 nm² by 30 Å, with a dipole correction. Its k-mesh is 2×2 shifted for structures and 3×3 shifted for energies, which are extrapolated from a Gaussian smearing of 0.2 eV. Each energy had a search for lower electronic states. rev-vdW-DF2's also tested for a magnet, and the other methods have spin only where it found one. In a bond or a structure the slab's atoms are marked (s) and the layer's (l), and z is from the slab's highest atom under the layer alone. Atoms count as bonded within 1.22 times the sum of their covalent radii plus 0.1 Å, and hollows of different stacking aren't told apart. Wavenumbers are with the slab held still, so by the reduced mass the stretch of a bond to one of its atoms is too low, by up to about half where that atom is much the lighter. The layer is held still too, so the stretch of a heavy atom's bond to one of its light atoms can be several times too low. The layer's copies are spectators, and whatever the equation names is added to them. Every structure has that same count, which stay whole on the slab but are arranged anew, and its energy is taken against the layer alone, as its own search arranged it, which needn't be the lowest way. What is added can squeeze the spectators into the rest of a small cell, which can cost more than on a wide face at this coverage. Only a metal atom that is added, bare or in a complex, may bond to spectators, and not if one of its ligands is their like. Any other bond to one counts as another species, and so as another step. Whether such a layer would form, or last at a process's temperature, isn't tested here. Each reactant and product is at its lowest found, in a cell of its own with the whole layer. But SiH3Cl* was sought by landing the free molecule, so a lower form may lie behind a barrier. A path may pass through such a form, and the values still count from the given one.", "the_layer_alone_in_rev-vdW-DF2": {"copies_by_their_bonds": {"P to 1 Si": 2}}, "search": "The learned potential PET-MAD began 18 scans and 40 guesses with the bonds half made, tried tops in 96 further arrangements of the spectators, and refined the lowest. DFT tried 3 of its lowest paths, and a lower one may exist. Moves between sites, of the spectators too, are taken to be faster than the step.", "known_errors": ["Against 15 barriers of small molecules on Ru, Rh, Ir and NiAl, derived from measurements (three are those of functionals that match molecular beams, one of them RPBE), the mean absolute error was 0.41 eV (46% of the mean size) in rev-vdW-DF2, 0.50 (55%) in r²SCAN+rVV10, 0.35 (39%) in optB88-vdW and 0.16 (18%) in RPBE. On average rev-vdW-DF2 put the 7 from the gas 0.56 eV (77%) too low, the 5 splittings on the surface 0.29 eV (31%) too low and the 3 recombinations 0.28 eV (22%) too high. In rev-vdW-DF2, 29 differences between them of over 0.2 eV (0.87 on average) were 58% off, and 86% had the right sign. So rev-vdW-DF2 missed our pass mark (0.2 eV and 25%, with differences under 50% off and 85% right in sign). RPBE met it. Trends between faces are barely tested. No measured case had a halogen, a precursor or a large ligand, or was on Mo or a silicide.", "That check is of clean faces. Among spectators only two values were checked, water's binding among O on Ru and CO's barrier to burning among O on Rh (with 0.44 of a layer, against the measured 0.5), and the mean absolute error was 0.18 eV (20% of the mean size) in rev-vdW-DF2, 0.33 (37%) in r²SCAN+rVV10, 0.18 (21%) in optB88-vdW and 0.27 (30%) in RPBE. These are too few for a pass.", "A lower arrangement may exist. A fragment that is no step's reactant has seldom had such a start.", "Of 161 random states and tops on covered faces, a search twice as long from another seed found one lower by over 0.1 eV for 29 (18%), by 1.12 eV at most, and only a higher one for 25. It found one for 1 of the 2 that had none.", "In 14 random cases with no spin in the narrower cells, VASP's r²SCAN+rVV10 gave the saddles' heights over their two ends within 0.008 eV of this program's on average (1.0% of their mean size), and 0.04 eV at worst."], "outcome": "On the lowest proposed path DFT couldn't converge this step's saddle, so the barrier is only an estimate, which may be too high or too low. The top is no stationary point: DFT relaxed it with its reacting coordinates held where PET-MAD's path was highest, and with springs on any other bond within the adsorbate that was about to part. ", "top_above_the_reactants_eV": {"clean": {"rev-vdW-DF2": 0.55, "r²SCAN+rVV10": 0.61, "optB88-vdW": 0.62, "RPBE": 0.76}}, "top_above_the_free_molecule_eV": {"clean": {"rev-vdW-DF2": 0.26, "r²SCAN+rVV10": 0.31, "optB88-vdW": 0.25, "RPBE": 0.91}}, "top_above_the_products_eV": {"clean": {"rev-vdW-DF2": 1.44, "r²SCAN+rVV10": 1.68, "optB88-vdW": 1.5, "RPBE": 1.53}}, "reaction_energy_eV": {"covered": {"rev-vdW-DF2": -1.03, "r²SCAN+rVV10": -1.18, "optB88-vdW": -1.02, "RPBE": -0.99, "range": "0.19 eV, 18% of their mean size (0.16 eV without RPBE)", "signs": "agree"}, "clean": {"rev-vdW-DF2": -0.89, "r²SCAN+rVV10": -1.07, "optB88-vdW": -0.88, "RPBE": -0.76}}, "in_rev-vdW-DF2": {"apart": {"SiH3Cl*": "it lies clear of the slab", "Cl*": "Cl to 1 Si", "SiH3*": "Si to 1 Si"}, "at_the_top": {"bonds_to_the_slab_Å": {"Si1–Si(s)": [2.68], "Cl5–Si(s)": [2.66]}, "own_bonds_Å": {"Si1–H2": 1.53, "Si1–H3": 1.49, "Si1–H4": 1.5, "Si1–Cl5": 2.26}, "bader_charge_e": -0.21, "bader_charges_e": {"Si1": 2.33, "H2": -0.6, "H3": -0.62, "H4": -0.64, "Cl5": -0.68}, "work_function_eV": {"the_layer_alone": 4.33, "with_it": 4.52}, "wavenumbers_cm-1": "113i 51 71 122 150 263 369 587 692 772 826 960 1763 2088 2125", "to_the_nearest_spectators_Å": ["H3–F(l) 2.82", "Si1–F(l) 3.99"]}}, "notes": ["In RPBE the reactant lies above the free molecule at this structure, so barriers and rates from that state mean little there."], "doubts": ["The barrier to getting through the layer from the gas has no estimate here, and may be what limits this step.", "Some of these results are doubtful; see the notes after them."], "notes_on_the_results": {"doubts": ["In rev-vdW-DF2 2 of 4 starts of Cl* didn't stay as they were. The lowest of those bonded to a spectator, or changed or pushed off one, 0.32 eV below the given state, which may be short-lived.", "In rev-vdW-DF2 2 of 4 starts of SiH3* didn't stay as they were. The lowest of those bonded to a spectator, or changed or pushed off one, 0.38 eV below the given state, which may be short-lived."]}, "run_times": ["a search for a fragment's layers with the learned potential PET-MAD (144 atoms): 3,262 s on 16 vCPUs (AMD EPYC).", "anneals by molecular dynamics, and relaxations with a learned potential, and not DFT (116 atoms): 118 s on one shared H100.", "relaxations with a learned potential, and not DFT (116 atoms): 2 s on one shared H100.", "rev-vdW-DF2 relaxation of a slab in our DFT code, 4 runs (116 atoms): 98 to 170 s each on 16 vCPUs (AMD EPYC).", "rev-vdW-DF2 single point on a slab in our DFT code, with a search for lower electronic states, 4 runs (116 to 121 atoms): 29 to 780 s each on 16 vCPUs (AMD EPYC, Intel Xeon).", "a search for a fragment's poses with the learned potential PET-MAD (113 atoms): 447 s on 16 vCPUs (AMD EPYC).", "a search for a step's saddles with the learned potential PET-MAD, 2 runs (113 to 121 atoms): 1,558 to 3,489 s each on 16 vCPUs (AMD EPYC).", "a search for a fragment's poses among spectators with the learned potential PET-MAD (121 atoms): 456 s on 16 vCPUs (Intel Xeon).", "rev-vdW-DF2 search for a saddle and its ends in our DFT code, with the learned potential PET-MAD choosing the steps (121 atoms): 4,419 s on 16 vCPUs (Intel Xeon).", "r²SCAN+rVV10 single point on a slab in our DFT code, with a search for lower electronic states, 2 runs (116 to 121 atoms): 179 to 395 s each on 16 vCPUs (AMD EPYC, Intel Xeon).", "optB88-vdW single point on a slab in our DFT code, with a search for lower electronic states, 2 runs (116 to 121 atoms): 109 to 207 s each on 16 vCPUs (Intel Xeon).", "RPBE single point on a slab in our DFT code, with a search for lower electronic states, 2 runs (116 to 121 atoms): 116 to 118 s each on 16 vCPUs (Intel Xeon).", "rev-vdW-DF2 force constants of an adsorbate by finite differences in our DFT code (121 atoms): 945 s on 16 vCPUs (Intel Xeon)."]}